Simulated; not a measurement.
{"formula": "Rb3Sc3PaTe8", "space_group": "R-3m", "property": "Bader charges", "method": {"name": "r²SCAN+rVV10, with Bader's analysis of the density", "program": "our DFT code", "known_error": "In our tests on over 100 crystals, our DFT code's and VASP's mean charges of an element differed by 0.01 e in the median, and by about 0.3 e at most, in perchlorates, where our DFT code's match a calculation with all the electrons."}, "notes": ["Sites are numbered by element in the order of the structure's list, and are given only where an element's atoms differ by 0.05 e or more.", "A Bader charge is not an oxidation state: in a salt it's usually smaller, and in an alloy it also counts how the atoms share the space.", "Our own script averages the atoms' charges, and gives any maximum of the density on a bond between two like atoms of a non-metal or metalloid to those atoms.", "The values leave out spin–orbit coupling.", "The remaining notes are on the crystal's structure and ground state.", "Few compounds of Pa have been made, so a missing competing phase is likelier than usual.", "A partly filled 5f shell has several states in r²SCAN, and a calculation can end in one that is up to 0.1 eV per atom above the lowest, with another gap and another ranking of the magnetic orders.", "The ground state's two gaps alone don't show whether spin–orbit coupling has inverted the bands.", "With spin–orbit coupling a gap in r²SCAN+rVV10 is usually too narrow, unless the bands are inverted, so it needn't be nearer the real one than the gap without.", "r²SCAN+rVV10 can choose the wrong magnetic order, or give one to a crystal that really has none."], "caution": "The crystal's structure or ground state is in some doubt; see the notes after the results.", "structure": {"cell": {"a": 8.587, "c": 25.493}, "sites": [["Rb", "9d", 0.5, 0, 0.5], ["Sc", "9e", 0.5, 0, 0], ["Pa", "3a", 0, 0, 0], ["Te", "6c", 0, 0, 0.2699], ["Te", "18h", 0.159, 0.841, 0.6007]], "relaxed_in": "r²SCAN+rVV10", "starting_structure": "a calculated one from the Alexandria database"}, "values": {"mean_charges_e": {"Rb": 0.78, "Sc": 1.72, "Pa": 1.91, "Te": -1.18}, "charges_of_unlike_sites_e": {"Te1": -1.24, "Te2": -1.15}, "mean_basin_volumes_Å3": {"Rb": 30.0, "Sc": 12.0, "Pa": 23.2, "Te": 47.8}}, "ground_state": {"method": "r²SCAN+rVV10", "program": "our DFT code", "energy_above_hull_meV_per_atom": 2, "magnetic_order": "ferromagnetic", "kind_of_order_is_decided_in_this_method": false}, "notes_on_the_results": {"notes": ["The basins leave out 2% of the cell, where the density is under 0.001 electrons per bohr³.", "The remaining notes are on the crystal's structure and ground state.", "The ground state's moments on protactinium are the spins alone, without the orbital moments that spin–orbit coupling brings. The real moments on protactinium, and their order, may be quite different, or they may vanish.", "The magnetic order is undecided, since the lowest states are too close to rank with confidence.", "In r²SCAN+rVV10, a gap as narrow as this crystal's is often half the real one, or less."]}, "run_times": {"this_property": ["Our DFT code, r²SCAN+rVV10 single point with Bader charges (15 atoms, 98 k-points, spin-polarised): 57 s on 16 vCPUs (Intel Xeon)."]}}